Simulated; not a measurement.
{"formula": "Ti3VC2", "space_group": "Imma", "property": "orbital make-up of the electronic states", "method": {"name": "r²SCAN, with Löwdin's projections of the states", "program": "our DFT code", "known_error": "In our tests on 61 crystals, our DFT code and VASP agreed within 0.05 eV on a centre and 1 point on a share nine times in ten, but another choice of orbitals often changes a share by 10 to 60% of itself, and typically moves a centre by 0.1 eV, or by 0.3 for an early metal's d and 0.7 for a metal's p."}, "notes": ["Our DFT code projects the states on free atoms' orbitals, made orthogonal by Löwdin's method, and our own script averages over energy, so counts and shares are approximate.", "A shell's centre is the mean energy of the middle 80% of its filled states, over all its element's atoms, and its marks are the means around their 10% and 90% points. Its count includes its share of the bonds, so a formally empty shell has one too.", "Energies are from the Fermi level, and states are counted down to −17 eV. A shell may have gaps between its marks, so its centre is a mean and needn't be a level. Weight in a distant band can pull a mark far out, and the centre too.", "Densities of states are of both spins, and are converged to about 5%, except beside narrow peaks and in dips. Those at the Fermi level are averaged over about 0.1 eV, so beside a steep edge they take in its tail.", "The rest of the states lies in shells that aren't named, such as most elements' outer s, or in no orbital, as between the atoms. Most metals' empty p shells aren't projected on, so their neighbours' counts and shares take in part of that weight."], "caution": "The crystal's structure or ground state is in some doubt; see the notes after the results.", "values": {"filled_shells": {"Ti 3d": {"electrons_per_atom": 2.8, "centre_eV": -1.95, "lower_mark_eV": -6.0, "upper_mark_eV": -0.4}, "V 3d": {"electrons_per_atom": 3.8, "centre_eV": -1.94, "lower_mark_eV": -5.3, "upper_mark_eV": -0.4}, "C 2p": {"electrons_per_atom": 3.4, "centre_eV": -3.61, "lower_mark_eV": -4.9, "upper_mark_eV": -2.3}}, "states_at_the_fermi_level_per_eV_per_atom": 0.49, "mean_states_per_eV_per_atom_in_ranges_from_the_fermi_level": {"−1.5 to 0 eV": 0.89, "−0.3 to 0 eV": 0.57, "0 to 0.3 eV": 0.44, "0 to 1.5 eV": 0.67}, "shares_at_the_fermi_level_percent": {"Ti 3d": 67, "V 3d": 24, "C 2p": 4, "the rest": 5}, "states_at_the_fermi_level_per_eV_per_atom_of_its_element": {"Ti 3d": 0.66, "V 3d": 0.7, "C 2p": 0.051}}, "structure": {"cell": {"a": 6.159, "b": 7.133, "c": 6.87}, "sites": [["Ti", "4e", 0, 0.25, 0.0434], ["Ti", "8g", 0.25, 0.5468, 0.25], ["V", "4e", 0, 0.25, 0.4451], ["C", "4c", 0.25, 0.25, 0.25], ["C", "4e", 0, 0.25, 0.7387]], "relaxed_in": "r²SCAN", "starting_structure": "a calculated one from the Alexandria database"}, "ground_state": {"method": "r²SCAN", "program": "our DFT code", "energy_above_hull_meV_per_atom": 66, "magnetic_order": "antiferromagnetic"}, "notes_on_the_results": {"notes": ["Within 1.5 eV of the Fermi level the density of states, per eV and atom and averaged over about 0.1 eV, is highest (1.44) at −0.95 eV. It stays above half of that from −1.38 to −0.63 eV. Within 1.5 eV of the Fermi level it is lowest (0.34) at the lower end of that range.", "The remaining notes are on the crystal's structure and ground state.", "Only some starts reach its moments, and DFT often gives such a metal moments that the real one lacks, so this one's may not be real."]}, "run_times": {"this_property": ["Our DFT code, r²SCAN single point with density of states (12 atoms, 8×8×8 k-mesh, 14×14×14 k-mesh for the density of states, spin-polarised): 2.0 min on 16 vCPUs (AMD EPYC)."]}}